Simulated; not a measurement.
{"step": "Si• + H₂O → Si–OH + H", "site": "a dangling bond on Si, backed by three O", "place": "3.1 Å into the amorphous SiO₂ from interface 1, Si(001) under SiO₂", "stack": "SiO₂ on Si(001)", "series": ["a molecule that passivates one dangling bond and frees an H atom (at H139, a dangling bond on Si, backed by three O) in a stack of SiO₂ on Si(001), by the molecule", "the step X• + H₂O → X–OH + H (X is the site's own atom), at the dangling bonds in a stack of SiO₂ on Si(001)"], "model": "The clean cell has 258 atoms and is 12.2 × 12.2 Å in the plane. It repeats 18 Å of Si and 12 Å of amorphous SiO₂, with no vacuum. In the plane the Si has r²SCAN's lattice constant (a = 5.444 Å). The film is one small, fully bonded network of about 2.3 g/cm³, which stands in for the glass. The channel's atoms with one, two and three bonds to O number 2, 6 and 2 at interface 1, and 4, 5 and 2 at interface 2. The cell is one of 48 networks that were annealed by switching bonds under a model of springs, with six H atoms on chosen sorts of site. The learned potential PET-MAD relaxed the lowest, and r²SCAN chose among eight for a low energy, a clean gap, a small field in the channel and a usual density. The cell was aged until 47 anneals and pushes with PET-MAD proposed nothing that r²SCAN put 0.01 eV lower. r²SCAN then relaxed its atoms and its period. A real interface has many local structures, and this is only one.", "method": "Plane-wave PAW DFT in our DFT code, with waves that fade out about a cutoff of 510 eV and end at 561, the one k-point (¼, ¼, ¼) and 0.01 eV of Gaussian smearing. A model of springs sketched routes for this step, with its possible partners and the sides from which they meet. PET-MAD and another learned potential followed those, and proposed 6 routes. The meta-GGA r²SCAN took a single point at each one's top, and relaxed the ends of the lowest 5, with all atoms free in a fixed lattice. It ran a climbing-image nudged elastic band of five inner images on 2 of them, and the one with about the lowest top is given, with a preference for the named bonds and for low ends. That path dipped under an end, so it was run again from the dip. The screened hybrid HSE06 then relaxed that route's ends and band again. The values in the double range-separated hybrid HISS and the long-range corrected hybrid LC-ωPBE are single points on HSE06's structures. The values in r²SCAN+rVV10 and the GGA RPBE are single points on r²SCAN's structures. The periodic images of each stage's fitted dipole are removed by this study's own model of layered dielectrics. Every functional's start, top and end were solved with a search for lower electronic states. This is one step at one site of one model, and another mechanism can be lower. The energies have no vibrations, tunnelling or temperature.", "known_errors": "Against 10 measured activation energies of H₂'s reaction with dangling bonds and of the H's loss, with zero-point terms, HSE06 was 0.35 eV off on average (16% of their size). That missed our marks, but beat predicting no change between like cases. The others' mean misses were: HISS 0.36 eV (17%), r²SCAN 0.39 eV (18%). At the Si and Ge of a channel, its barriers counted from H₂ in the gas were on average 0.33 eV too low (21%), and its energies to free an H atom 0.48 eV too high (18%). Some of the measured barriers count from H₂ dissolved in the oxide, which could move that first error by 0.1 eV (6%) either way. Those are all in Si, SiGe, SiC or SiO₂, and no other material's, passivant's or step's energy was checked. In 162 cases drawn at random, a wider search from another seed found a top over 0.1 eV lower in r²SCAN for 11, by up to 1.05 eV (65% of its barrier). In 124 cases, VASP's r²SCAN barrier on the same structures differed by 0.01 eV on average (0.9%). A site alone was relaxed once from the clean stack's structure, with no search for lower forms. ", "notes": ["In HSE06 and r²SCAN the step between the relaxed ends differs from its name, as Si138–O259 is bonded at both ends.", "In HSE06 and r²SCAN the H that is given off ends bonded to Si130, and not as a free atom.", "In HSE06, HISS, LC-ωPBE, r²SCAN, r²SCAN+rVV10 and RPBE the start has an electron in the stack's own bands, or on atoms further from the site. Its energy then may depend on this thin cell, so no barrier or reaction energy uses it."], "conventions": "The reaction energy is the end's less the start's. Each is this route's own local minimum, with the reactants or the products side by side, and their lowest form can lie well under it. Atoms keep their numbers in the clean stack, but for added ones and the site's own H, which follow those, and z runs across the layers. Each near atom is given in one periodic image, so a bond may cross the cell's edge. An IAO charge is an atom's charge in our DFT code's intrinsic atomic orbitals.", "bonds_in_HSE06": {"broken": ["Si111–Si130", "O259–H261"], "formed": ["Si130–H261"]}, "reverse_barrier_eV": {"HSE06": 1.66, "HISS": 1.81, "LC-ωPBE": 1.81, "r²SCAN": 1.57, "r²SCAN+rVV10": 1.54, "RPBE": 1.51}, "eV over the neutral dangling bond alone and H₂O in the gas": {"top": {"HSE06": 0.12, "HISS": 0.17, "LC-ωPBE": 0.35, "r²SCAN": -0.19, "r²SCAN+rVV10": -0.38, "RPBE": 0.37}, "end": {"HSE06": -1.54, "HISS": -1.64, "LC-ωPBE": -1.47, "r²SCAN": -1.76, "r²SCAN+rVV10": -1.92, "RPBE": -1.15}}, "paths": {"HSE06": {"distance_along_it_angstrom": [0.0, 2.5, 4.02, 5.63, 7.84, 9.35, 10.83], "uncorrected_energy_eV": [0.0, 1.5, 0.7, 0.68, 0.76, 0.53, -0.16], "lengths_angstrom": {"Si111–Si130": [2.38, 2.38, 2.38, 2.38, 2.39, 2.4, 3.23], "Si130–H261": [4.54, 5.61, 5.75, 4.18, 2.91, 1.92, 1.49], "O259–H261": [0.99, 1.33, 2.71, 2.76, 2.53, 3.71, 4.51]}}, "r²SCAN": {"distance_along_it_angstrom": [0.0, 1.61, 2.77, 4.51, 6.28, 8.24, 10.04], "uncorrected_energy_eV": [0.0, 0.14, 1.34, 0.68, 0.69, 0.73, -0.23], "lengths_angstrom": {"Si111–Si130": [2.38, 2.38, 2.38, 2.38, 2.38, 2.4, 3.24], "Si130–H261": [4.5, 4.92, 5.57, 4.92, 3.42, 2.27, 1.49], "O259–H261": [1.0, 0.97, 1.34, 2.73, 2.52, 3.13, 4.48]}}}, "hydrogen's_vibrations_in_r²SCAN": {"moving_atoms_with_all_others_held": ["H261"], "harmonic_modes_per_cm": {"start": [749, 1293, 2987], "top": ["1432i", 292, 597], "end": [681, 761, 2027]}, "zero_point_energy_to_add_eV": {"barrier": {"H": -0.257, "D": -0.182}, "reverse_barrier": {"H": -0.16, "D": -0.113}, "reaction_energy": {"H": -0.097, "D": -0.068}}}, "rates": {"about": "Estimates as (kT/h) exp(−barrier/kT), with any zero-point term above, and with no entropy or tunnelling. They are for atoms that already lie as at that end, so the supply of a reactant isn't in them. A barrier under 0.15 eV has none, nor has a path with no top between its ends, or an end that is held or that lies over a dip. The isotope ratio is from the harmonic partition functions of the modes above. An error of 0.1 eV is a factor of 18 at 125 °C, and of 6 at 400 °C.", "reverse at 125 °C": {"log10_per_second": {"HSE06": -6.1, "HISS": -8.0, "LC-ωPBE": -8.0, "r²SCAN": -4.9, "r²SCAN+rVV10": -4.5, "RPBE": -4.2}, "spread_in_decades": 3.8, "rate_over_that_with_D_for_every_moving_H": 3.4}, "reverse at 400 °C": {"log10_per_second": {"HSE06": 1.9, "HISS": 0.8, "LC-ωPBE": 0.8, "r²SCAN": 2.6, "r²SCAN+rVV10": 2.8, "RPBE": 3.0}, "spread_in_decades": 2.2, "rate_over_that_with_D_for_every_moving_H": 2.1}}, "electrons_in_HSE06": {"gap of Si, eV": 1.13, "start": {"iao_charges": {"O259": -0.67, "H260": 0.42, "H261": 0.44, "Si138": 1.84}, "hirshfeld_spins": {"Si104": 0.01, "Si123": 0.01, "Si110": 0.01, "Si113": 0.01}}, "top": {"iao_charges": {"O259": -0.75, "H260": 0.41, "H261": 0.06, "Si138": 1.83}, "hirshfeld_spins": {"H261": 0.4, "O259": 0.14}, "localised orbitals over the valence edge of Si": [{"eV": 1.54, "spin": "up", "filling": 0.97, "largest_shares": {"H261": 0.47, "O259": 0.13}}]}, "end": {"iao_charges": {"O259": -0.86, "H260": 0.41, "H261": -0.17, "Si138": 1.83}, "hirshfeld_spins": {"Si111": 0.45, "Si130": 0.07}, "localised orbitals over the valence edge of Si": [{"eV": 0.39, "spin": "up", "filling": 1.0, "largest_shares": {"Si111": 0.35, "H261": 0.08, "Si102": 0.06, "Si94": 0.06}}]}}, "ends_in_HSE06": {"start": [{"atom": "O259", "bonds_angstrom": {"H261": 0.992, "H260": 1.028, "Si138": 1.738}, "bond_angles_degrees": [111.5, 115.7, 117.8]}, {"atom": "H260", "bonds_angstrom": {"O259": 1.028}}, {"atom": "H261", "bonds_angstrom": {"O259": 0.992}}, {"atom": "Si138", "bonds_angstrom": {"O241": 1.587, "O176": 1.599, "O177": 1.599, "O259": 1.738}, "bond_angles_degrees": [100.0, 102.7, 110.3, 111.7, 112.0, 119.2]}], "end": [{"atom": "O259", "bonds_angstrom": {"H260": 0.967, "Si138": 1.602}, "bond_angles_degrees": [117.4]}, {"atom": "H260", "bonds_angstrom": {"O259": 0.967}}, {"atom": "H261", "bonds_angstrom": {"Si130": 1.492}}, {"atom": "Si138", "bonds_angstrom": {"O259": 1.602, "O241": 1.615, "O177": 1.62, "O176": 1.637}, "bond_angles_degrees": [107.0, 107.7, 109.6, 109.7, 111.3, 111.5]}]}, "near_atoms_in_HSE06_angstrom": {"start": {"H261": [1.19, -0.63, -1.9], "O259": [1.29, -0.71, -0.91], "H260": [1.01, -1.64, -0.57], "Si138": [2.73, 0.0, -0.25], "O177": [2.4, 1.11, 0.86], "O140": [0.84, -3.13, -0.06], "O256": [0.41, 1.5, -3.05], "O241": [3.38, -1.28, 0.43], "O176": [3.43, 0.64, -1.54], "Si166": [0.71, 2.88, -2.27], "H141": [1.6, -3.56, -0.49], "O243": [-1.64, -3.5, 0.7], "O182": [1.4, -0.61, -3.82], "O207": [2.33, 2.97, -2.07], "Si165": [-0.32, -4.27, 0.23], "Si157": [3.39, 1.93, 1.88], "Si123": [0.9, 0.85, -4.47], "Si148": [3.74, 2.16, -2.17], "O183": [2.21, -2.96, -3.12], "O181": [-2.31, -1.42, -4.02], "O197": [-1.7, -3.55, -2.93], "Si167": [4.41, -2.15, 1.34], "Si122": [1.95, -2.03, -4.48], "Si128": [-2.78, 0.05, -4.58], "O208": [4.9, 1.85, 1.28], "O251": [2.85, -4.64, -1.16], "Si130": [-1.81, -2.91, -4.44], "Si112": [-0.98, 0.76, -5.87], "Si111": [0.18, -2.83, -5.75], "Si101": [-0.37, -1.05, -7.21], "Si120": [-3.34, -3.98, -5.88]}, "top, those over 0.1 Å from the start": {"H261": [0.0, 0.0, 0.0], "O259": [1.08, -0.59, -0.49], "H260": [0.93, -1.55, -0.28], "Si138": [2.61, -0.01, -0.17], "O177": [2.47, 1.15, 0.94], "O140": [0.85, -3.25, 0.11], "O256": [0.39, 1.56, -3.14], "O176": [3.29, 0.62, -1.5], "O243": [-1.65, -3.63, 0.73], "O182": [1.45, -0.56, -4.01], "Si165": [-0.32, -4.38, 0.26], "O208": [4.98, 1.87, 1.36]}, "end, those over 0.1 Å from the start": {"H261": [-0.74, -2.26, -4.37], "O259": [1.11, -0.51, -0.65], "H260": [0.82, -1.36, -0.31], "Si138": [2.56, 0.01, -0.2], "O177": [2.46, 1.17, 0.92], "O140": [0.8, -3.28, 0.18], "O256": [0.4, 1.64, -3.17], "O176": [3.34, 0.65, -1.49], "H141": [1.55, -3.56, -0.37], "O243": [-1.69, -3.7, 0.77], "O182": [1.42, -0.58, -4.02], "Si165": [-0.34, -4.42, 0.31], "O181": [-2.86, -1.29, -3.65], "O197": [-1.98, -3.54, -2.65], "Si128": [-2.93, 0.14, -4.49], "O208": [4.98, 1.87, 1.34], "Si130": [-2.12, -2.68, -4.01], "Si112": [-1.04, 0.68, -5.81], "Si111": [0.41, -2.86, -6.02], "Si120": [-3.23, -3.87, -5.79]}}, "other_routes_in_r²SCAN": ["Its top lies 0.79 eV over the given one's."], "run_times": ["r²SCAN relaxation in our DFT code (258 atoms): 66 s on 16 vCPUs (AMD EPYC).", "r²SCAN single point with a search for lower states in our DFT code, 2 runs (257 to 258 atoms): 119 to 193 s each on 16 vCPUs (AMD EPYC).", "sketches of the reaction's routes from a model of springs: 6 s on 2 vCPUs (AMD EPYC).", "searches for saddles and their ends with a learned potential, and not DFT (260 atoms): 363 s on one shared H100.", "r²SCAN single point in our DFT code, 6 runs (260 atoms): 76 to 592 s each on 16 vCPUs (AMD EPYC, Intel Xeon).", "r²SCAN relaxation of a reaction's end in our DFT code, 12 runs (257 to 260 atoms): 90 to 669 s each on 16 vCPUs (AMD EPYC, AMD EPYC 9755, Intel Xeon).", "search of the reaction's routes with the learned potential PET-MAD (260 atoms): 981 s on 16 vCPUs (AMD EPYC).", "r²SCAN elastic band in our DFT code, 2 runs (260 atoms): 3,276 to 3,849 s each on 32 vCPUs (AMD EPYC, Intel Xeon).", "r²SCAN relaxation of a reaction's end in our DFT code, 2 runs (260 atoms): 12 to 16 s each on one H100.", "r²SCAN elastic band in our DFT code (260 atoms): 143 s on one H100.", "r²SCAN single point with a search for lower states in our DFT code, 3 runs (260 atoms): 13 to 35 s each on one H100.", "HSE06 relaxation in our DFT code (258 atoms): 20 s on one H100.", "HSE06 single point with a search for lower states in our DFT code, 2 runs (257 to 258 atoms): 34 to 36 s each on one H200.", "HSE06 relaxation of a reaction's end in our DFT code, 2 runs (260 atoms): 22 to 25 s each on one H100.", "HSE06 elastic band in our DFT code (260 atoms): 505 s on one H100.", "HSE06 single point with a search for lower states in our DFT code, 3 runs (260 atoms): 38 to 116 s each on one H100.", "HSE06 relaxation of a reaction's end in our DFT code (257 atoms): 18 s on one H200.", "HISS single point with a search for lower states in our DFT code, 3 runs (260 atoms): 51 to 151 s each on one H100.", "HISS single point with a search for lower states in our DFT code, 2 runs (257 to 258 atoms): 60 to 64 s each on one H200.", "RPBE single point with a search for lower states in our DFT code, 3 runs (260 atoms): 11 to 27 s each on one H100.", "RPBE single point with a search for lower states in our DFT code, 2 runs (257 to 258 atoms): 65 to 100 s each on 16 vCPUs (AMD EPYC).", "r²SCAN+rVV10 single point with a search for lower states in our DFT code, 3 runs (260 atoms): 13 to 34 s each on one H100.", "r²SCAN+rVV10 single point with a search for lower states in our DFT code, 2 runs (257 to 258 atoms): 100 to 189 s each on 16 vCPUs (AMD EPYC).", "LC-ωPBE single point with a search for lower states in our DFT code, 3 runs (260 atoms): 96 to 201 s each on one H100.", "LC-ωPBE single point with a search for lower states in our DFT code, 2 runs (257 to 258 atoms): 83 to 89 s each on one H200.", "r²SCAN displacements of hydrogen in our DFT code, 3 runs (260 atoms): 578 to 1,195 s each on 16 vCPUs (AMD EPYC 9755)."]}